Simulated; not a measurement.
{"step": "SiI2N(CH3)2* → SiIN(CH3)2* + I*", "face": "TaSi₂(10-12)", "about": "Part of a network of reactions for the thermal atomic layer deposition of TaSi2 on itself. The slab was cut from the crystal at rev-vdW-DF2's lattice (a = 4.800, c = 6.586 Å), and is 7.6 Å thick, with its lowest 52% of atoms held and Si outermost. In rev-vdW-DF2 it had the lowest surface energy of 24 endings of 6 low-index faces that aren't polar, each in its smallest cell, at chemical potentials midway between those of the film's equilibria with its two neighbouring solids. In rev-vdW-DF2's tests of this slab with Cl, CO and an adatom, a finer k-mesh than the energies' moved an energy of adsorption by up to 0.009 eV (0.6%), a wider cell (where the site was the same) by 0.01 eV (0.7%), and more held layers by 0.06 eV (3.8%), where the percentages are of those energies' mean size.", "method": "Plane-wave PAW DFT in our DFT code. rev-vdW-DF2 made the structures and vibrations, from starts that learned potentials proposed, and r²SCAN+rVV10, optB88-vdW and RPBE are single points on those structures. optB88-vdW is close kin to rev-vdW-DF2, so their agreement shows little, and RPBE has no dispersion, so it binds large fragments too weakly. A star marks what is adsorbed. Each fragment is alone in its cell on a clean face, where a film that grows is crowded and rough. Energies are electronic, with no zero-point energy unless they say so. The slab is Ta27Si60, with its lowest 45 atoms held, in a cell of 1.53 nm² by 25 Å, with a dipole correction. Its k-mesh is 2×2 shifted for structures and 3×3 shifted for energies, which are extrapolated from a Gaussian smearing of 0.2 eV. Each energy had a search for lower electronic states. rev-vdW-DF2's also tested for a magnet, and the other methods have spin only where it found one. Wavenumbers are with the slab held still, so by the reduced mass the stretch of a bond to one of its atoms is too low, by up to about half where that atom is much the lighter. Reactants and products are each at their lowest found, and apart, from runs that aren't among those timed here. Atoms count as bonded within 1.22 times the sum of their covalent radii plus 0.1 Å, and hollows of different stacking aren't told apart.", "search": "The learned potential PET-MAD began 18 scans and 40 guesses with the bonds half made, and refined the lowest, which it also tried at 24 other places. Another learned potential climbed from 32 copies of the lowest tops. DFT tried 3 of the lowest paths, and a lower one may exist. Moves between sites and conformers are taken to be faster than the step. One calculator jumped between all these structures, which is the likely cause of any warning on its trajectory's energy.", "known_errors": ["Against 15 barriers of small molecules on Ru, Rh, Ir and NiAl, derived from measurements (three are those of functionals that match molecular beams, one of them RPBE), the mean absolute error was 0.41 eV (46% of the mean size) in rev-vdW-DF2, 0.50 (55%) in r²SCAN+rVV10, 0.35 (39%) in optB88-vdW and 0.16 (18%) in RPBE. On average rev-vdW-DF2 put the 7 from the gas 0.56 eV (77%) too low, the 5 splittings on the surface 0.29 eV (31%) too low and the 3 recombinations 0.28 eV (22%) too high. In rev-vdW-DF2, 29 differences between them of over 0.2 eV (0.87 on average) were 58% off, and 86% had the right sign. So rev-vdW-DF2 missed our pass mark (0.2 eV and 25%, with differences under 50% off and 85% right in sign). RPBE met it. Trends between faces are barely tested. No measured case had a halogen, a precursor or a large ligand, or was on Mo or a silicide.", "A random 162 steps were searched again on PET-MAD alone, about three times as hard and from another seed. In rev-vdW-DF2 its top was over 0.1 eV lower (about 14% of a typical barrier) in 24, and that much higher in 11. Only 10 of the lower ones were converged saddles that lead to the products, and those were at most 0.5 eV lower.", "As a test of the program alone, VASP made r²SCAN+rVV10 single points on the same structures for 1099 steps of smaller fragments without spin. Its barriers differed from our DFT code's by a mean 0.004 eV (0.6% of their mean size), and by at most 0.03."], "outcome": "The top is a saddle that was converged on DFT's forces, with a negative curvature along its mode. DFT relaxations from its two sides gave the structures before and after it. Those could stop at 0.05 eV/Å, so either may be a shelf and no true minimum.", "top_above_the_reactants_eV": {"rev-vdW-DF2": 0.29, "r²SCAN+rVV10": 0.44, "optB88-vdW": 0.33, "RPBE": 0.43, "range": "0.15 eV, 40% of their mean size (0.15 eV without RPBE)"}, "reaction_energy_eV": {"rev-vdW-DF2": -0.75, "r²SCAN+rVV10": -0.75, "optB88-vdW": -0.62, "RPBE": -0.37, "range": "0.38 eV, 61% of their mean size (0.13 eV without RPBE)", "signs": "agree"}, "rates": {"about": "By transition-state theory, at kT/h over the highest in free energy of the top and the two sides, with no tunnelling, diffusion or count of equivalent paths. Where two fragments meet, a constant is per site, and is to be multiplied by both coverages. The adsorbate's atoms vibrate harmonically on a rigid slab, with imaginary modes and those under 50 cm⁻¹ raised to that, which understates the entropy of what is loosely bound.", "°C": [200, 300, 400], "forward": {"rev-vdW-DF2_zero_point_change_to_the_top_eV": -0.02, "rev-vdW-DF2_prefactor_over_the_top_at_300_°C_per_s": "3.7e+12", "log10_rate_constant_per_s": {"rev-vdW-DF2": [9.7, 10.2, 10.6], "r²SCAN+rVV10": [8.1, 8.9, 9.5], "optB88-vdW": [9.3, 9.9, 10.3], "RPBE": [8.2, 8.9, 9.5], "range": [1.6, 1.3, 1.1], "range_without_RPBE": [1.6, 1.3, 1.1]}}, "backward": {"rev-vdW-DF2_zero_point_change_to_the_top_eV": -0.02, "rev-vdW-DF2_prefactor_over_the_top_at_300_°C_per_s": "5.8e+12", "log10_rate_constant_per_s": {"rev-vdW-DF2": [1.8, 3.8, 5.1], "r²SCAN+rVV10": [0.3, 2.5, 4.0], "optB88-vdW": [2.8, 4.5, 5.8], "RPBE": [4.3, 5.8, 6.9], "range": [4.0, 3.3, 2.9], "range_without_RPBE": [2.5, 2.0, 1.8]}}}, "in_rev-vdW-DF2": {"apart": {"SiI2N(CH3)2*": "N to 1 Si; Si to 1 Si and 1 Ta", "SiIN(CH3)2*": "N to 1 Si; Si to 1 Si and 2 Ta", "I*": "I to 1 Si and 2 Ta"}, "along_the_path": {"before": {"eV_against_the_top_on_the_structures_mesh": -0.11, "parting_Si10–I12_Å": 2.7, "bonded": "N to 1 Si; Si to 1 Si and 1 Ta; I to 1 Ta"}, "top": {"eV_against_the_top_on_the_structures_mesh": 0.0, "parting_Si10–I12_Å": 3.27, "bonded": "N to 1 Si; Si to 1 Si and 1 Ta; I to 1 Si and 1 Ta"}, "after": {"eV_against_the_top_on_the_structures_mesh": -0.61, "parting_Si10–I12_Å": 5.2, "bonded": "N to 1 Si; Si to 1 Si and 2 Ta; I to 1 Si and 1 Ta"}}, "at_the_top": {"bonds_to_the_slab_Å": {"N5–Si(s)": [2.05], "Si10–Ta(s)": [2.47], "Si10–Si(s)": [2.71], "I12–Si(s)": [2.9], "I12–Ta(s)": [2.99]}, "own_bonds_Å": {"C1–N5": 1.48, "N5–C6": 1.48, "N5–Si10": 1.9, "Si10–I11": 2.5}, "bader_charge_e": -0.72, "bader_charges_e": {"C1": 0.28, "N5": -1.47, "C6": 0.28, "Si10": 0.9, "I11": -0.45, "I12": -0.41}, "work_function_eV": {"clean": 4.94, "with_it": 4.46}, "d_band_centre_of_the_bonded_atoms_when_clean_eV": 0.62, "largest_move_of_a_slab_atom_Å": 0.1, "wavenumbers_cm-1": "48i 25 36 56 75 95 101 112 154 189 216 259 277 289 338 400 454 515 871 994 1065 1093 1134 1198 1378 1405 1410 1419 1431 1438 2923 2926 2999 3000 3020 3023", "structure_Å": "C1 0.00 0.00 2.25; H2 0.21 0.20 3.32; H3 -0.99 -0.48 2.15; H4 -0.01 0.96 1.71; N5 1.04 -0.89 1.69; C6 1.11 -2.11 2.54; H7 1.87 -2.80 2.15; H8 0.13 -2.61 2.53; H9 1.38 -1.83 3.57; Si10 2.69 -0.06 1.24; I11 3.12 1.44 3.20; I12 4.85 -2.31 2.21; Si(s) 0.81 -1.23 -0.32; Ta(s) 3.22 -0.11 -1.17; Ta(s) 4.58 -3.02 -0.69; Si(s) 5.55 -0.56 0.00"}}, "notes_on_the_results": {"doubts": ["I* moves an atom of the slab by 1.39 Å, so it doesn't simply lie on the face as that was cut."]}, "run_times": ["a search for a fragment's poses with the learned potential PET-MAD (99 atoms): 1,742 s on 16 vCPUs (Intel Xeon).", "a search for a step's saddles with the learned potential PET-MAD (99 atoms): 1,246 s on 16 vCPUs (Intel Xeon).", "rev-vdW-DF2 search for a saddle and its ends in our DFT code, with the learned potential PET-MAD choosing the steps (99 atoms): 3,346 s on 16 vCPUs (Intel Xeon).", "rev-vdW-DF2 relaxation of a slab in our DFT code (87 atoms): 36 s on 16 vCPUs (AMD EPYC).", "rev-vdW-DF2 single point on a slab in our DFT code, with a search for lower electronic states, 3 runs (87 to 99 atoms): 24 to 346 s each on 16 vCPUs (AMD EPYC).", "r²SCAN+rVV10 single point on a slab in our DFT code, with a search for lower electronic states, 2 runs (87 to 99 atoms): 135 to 230 s each on 16 vCPUs (AMD EPYC).", "optB88-vdW single point on a slab in our DFT code, with a search for lower electronic states, 2 runs (87 to 99 atoms): 43 to 109 s each on 16 vCPUs (AMD EPYC, Intel Xeon).", "RPBE single point on a slab in our DFT code, with a search for lower electronic states, 2 runs (87 to 99 atoms): 48 to 233 s each on 16 vCPUs (AMD EPYC, Intel Xeon).", "searches for saddles and their ends with a learned potential, and not DFT (99 atoms): 31 s on one shared H100.", "rev-vdW-DF2 force constants of an adsorbate by finite differences in our DFT code, 2 runs (99 atoms): 1,686 to 1,984 s each on 16 vCPUs (Intel Xeon)."]}